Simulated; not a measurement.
{"formula": "C6H12N6O10Zn", "space_group": "P-1", "property": "dielectric response", "method": {"name": "r²SCAN perturbation theory for the field, and r²SCAN+rVV10 finite displacements for the vibrations, at 0 K", "program": "dft"}, "notes": ["Harmonic stretches of bonds to H lie several per cent above the real ones.", "Any group that turns in the real crystal, and would add to the static permittivity, is held here in one orientation.", "The indices and the reflectance, at normal incidence, hold well below the gap and above the vibrations, and the polarisability is by Clausius and Mossotti's relation. A single permittivity is a mean over directions, and the single index and the reflectance follow from the mean electronic permittivity. The principal indices are listed lowest first, and the birefringence is their spread.", "Tensors have x along a and y in the plane of a and b, and a Born tensor is that of the atom at its site's listed position, with a row for each direction of the field. An element's sites are numbered in the structure's order.", "The listed frequencies are harmonic, at Γ and transverse, with each degenerate set given once. Stability away from Γ wasn't calculated.", "The remaining notes are on the crystal's structure and ground state.", "The gap in r²SCAN+rVV10 is typically 20 to 30% too narrow, by our tests."], "values": {"static_permittivity": 5.02, "electronic_permittivity": 2.75, "ionic_permittivity": 2.28, "refractive_index": 1.66, "principal_refractive_indices": [1.498, 1.696, 1.767], "birefringence": 0.27, "reflectance_below_the_gap": 0.061, "electronic_polarisability_Å3_per_formula_unit": 27.8, "static_permittivity_tensor": [[4.24, -0.01, 0.49], [-0.01, 4.97, 0.54], [0.49, 0.54, 5.86]], "electronic_permittivity_tensor": [[2.34, -0.16, 0.19], [-0.16, 2.83, 0.06], [0.19, 0.06, 3.07]], "born_charges_e": [{"site": "Zn", "mean": 2.45, "tensor": [[2.29, -0.06, 0.25], [-0.14, 2.24, -0.06], [0.33, -0.25, 2.8]]}, {"site": "C1", "mean": 0.32, "tensor": [[0.3, -0.03, 0.03], [-0.09, 0.5, -0.03], [-0.03, -0.03, 0.16]]}, {"site": "C2", "mean": 0.21, "tensor": [[0.2, -0.03, -0.03], [-0.06, 0.36, -0.05], [-0.11, 0.16, 0.07]]}, {"site": "C3", "mean": 0.02, "tensor": [[0.09, 0.21, -0.04], [0.24, -0.13, 0.05], [0.03, -0.07, 0.09]]}, {"site": "O1", "mean": -1.13, "tensor": [[-0.52, -0.2, -0.01], [-0.22, -1.77, -0.47], [-0.1, -0.59, -1.11]]}, {"site": "O2", "mean": -1.08, "tensor": [[-1.05, 0.18, 0.04], [0.18, -0.85, -0.01], [0.14, 0.09, -1.34]]}, {"site": "O3", "mean": -1.22, "tensor": [[-0.56, 0.04, 0.09], [-0.01, -1.02, -0.1], [0.04, -0.22, -2.07]]}, {"site": "O4", "mean": -1.05, "tensor": [[-0.57, -0.27, 0.28], [-0.38, -1.53, 0.54], [0.27, 0.39, -1.06]]}, {"site": "O5", "mean": -1.17, "tensor": [[-0.88, -0.04, -0.16], [-0.06, -1.34, 0.02], [-0.39, 0.12, -1.3]]}, {"site": "N1", "mean": 1.96, "tensor": [[0.35, 0.49, -0.43], [0.63, 2.75, -0.01], [-0.36, 0.48, 2.78]]}, {"site": "N2", "mean": -0.41, "tensor": [[-0.41, 0.13, 0.02], [-0.03, -0.32, -0.17], [-0.3, 0.38, -0.51]]}, {"site": "N3", "mean": -0.34, "tensor": [[-0.32, -0.12, -0.17], [0.12, -0.3, 0.28], [0.2, -0.37, -0.39]]}, {"site": "H1", "mean": 0.55, "tensor": [[0.43, 0.03, 0.1], [-0.02, 0.32, 0.11], [0.17, -0.1, 0.89]]}, {"site": "H2", "mean": 0.56, "tensor": [[0.47, -0.29, 0.04], [-0.2, 0.7, -0.04], [-0.08, 0.08, 0.52]]}, {"site": "H3", "mean": 0.67, "tensor": [[0.38, -0.02, 0.04], [-0.13, 0.72, -0.34], [0.17, -0.43, 0.93]]}, {"site": "H4", "mean": 0.19, "tensor": [[0.23, -0.08, -0.05], [-0.03, 0.2, 0.04], [-0.07, 0.03, 0.15]]}, {"site": "H5", "mean": 0.16, "tensor": [[0.13, 0.03, -0.04], [0.03, 0.17, 0.07], [-0.02, 0.08, 0.17]]}, {"site": "H6", "mean": 0.53, "tensor": [[0.58, 0, 0.15], [0.11, 0.42, 0.14], [0.28, 0.12, 0.61]]}], "infrared_active_frequencies_cm-1": [76, 100, 107, 109, 117, 135, 147, 166, 173, 186, 203, 225, 236, 255, 276, 319, 331, 382, 482, 514, 529, 621, 673, 699, 710, 724, 725, 767, 809, 832, 887, 976, 998, 1001, 1069, 1237, 1289, 1330, 1342, 1355, 1425, 1496, 1591, 1633, 1648, 3168, 3191, 3386, 3480, 3571, 3640], "permittivity_that_each_adds": [0.28, 0.2, 0.25, 0.33, 0.23, 0.01, 0.04, 0.08, 0.01, 0.03, 0.02, 0.06, 0.03, 0.04, 0.04, 0.01, 0.02, 0.01, 0.08, 0.04, 0.07, 0.1, 0.03, 0.0, 0.0, 0.0, 0.02, 0.02, 0.03, 0.01, 0.0, 0.0, 0.01, 0.0, 0.0, 0.0, 0.0, 0.05, 0.01, 0.0, 0.05, 0.0, 0.0, 0.01, 0.01, 0.0, 0.0, 0.02, 0.01, 0.01, 0.0], "other_optical_frequencies_cm-1": [89, 96, 97, 99, 121, 132, 153, 170, 179, 188, 193, 212, 231, 284, 323, 387, 454, 506, 532, 540, 587, 603, 680, 708, 736, 761, 800, 820, 829, 856, 927, 990, 1010, 1045, 1070, 1311, 1348, 1360, 1381, 1436, 1476, 1621, 1656, 1658, 1668, 3168, 3190, 3382, 3487, 3565, 3627], "highest_polar_longitudinal_frequency_cm-1": 3649}, "structure": {"cell": {"a": 6.146, "b": 7.479, "c": 7.887, "alpha": 103.77, "beta": 101.89, "gamma": 109.22}, "sites": [["Zn", "1a", 0, 0, 0], ["C", "2i", 0.3542, 0.1209, 0.3652], ["C", "2i", 0.395, 0.7661, 0.3058], ["C", "2i", 0.4908, 0.0924, 0.5153], ["O", "2i", 0.0479, 0.2301, 0.5764], ["O", "2i", 0.1608, 0.8769, 0.809], ["O", "2i", 0.2284, 0.5105, 0.8058], ["O", "2i", 0.2403, 0.5061, 0.5315], ["O", "2i", 0.2494, 0.2973, 0.0436], ["N", "2i", 0.1714, 0.4149, 0.6354], ["N", "2i", 0.2496, 0.9795, 0.2044], ["N", "2i", 0.2719, 0.8014, 0.1707], ["H", "2i", 0.0855, 0.8408, 0.6769], ["H", "2i", 0.1799, 0.7572, 0.8259], ["H", "2i", 0.2134, 0.3605, 0.9514], ["H", "2i", 0.3278, 0.2589, 0.3769], ["H", "2i", 0.3998, 0.6183, 0.2725], ["H", "2i", 0.4198, 0.3205, 0.0686]], "relaxed_in": "r²SCAN+rVV10", "starting_structure": "a measured one from the Crystallography Open Database"}, "ground_state": {"method": "r²SCAN+rVV10", "program": "dft", "energy_above_hull_meV_per_atom": 422, "magnetic_order": "none"}, "notes_on_the_results": {"notes": ["Of the 2.28 that the ions add to the mean permittivity, 0.33 comes from the vibration at 109 cm⁻¹ (kinetic energy 54% O, 30% Zn and 10% N), 0.28 from that at 76 cm⁻¹ (44% O, 33% Zn and 12% C) and 0.25 from that at 107 cm⁻¹ (68% O, 11% Zn and 10% N). The polar vibrations' mean frequency, weighted by what each adds and taken over inverse squares, is 124 cm⁻¹.", "The lowest optical vibration's kinetic energy is 44% O, 33% Zn and 12% C, and the highest one's 94% H.", "The structure's symmetry forbids piezoelectricity.", "The remaining notes are on the crystal's structure and ground state.", "Its volume ends 6% smaller than in the measured structure from which it began. The calculation leaves out thermal and zero-point expansion."], "on_the_method": {"known_error": "In our tests against measurements, in r²SCAN, electronic permittivities of main-group and closed-shell compounds were typically 4% too high (65 crystals), and static ones under 20 were 4% off (85, mostly measured at room temperature), but no tested crystal was molecular or hydrogen-bonded."}}, "run_times": {"this_property": ["r²SCAN+rVV10 finite-difference Γ-point phonons with their ground state (35 atoms, 60 k-points): 16 min on 16 vCPUs (Intel Xeon).", "r²SCAN DFPT permittivity and Born charges with their ground state (35 atoms, 60 k-points, further k-points of its own for the field's response): 28 s on 16 vCPUs (AMD EPYC).", "Together these used 4.4 vCPU-hours."]}}